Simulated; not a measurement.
{"formula": "VCrAlC", "space_group": "P-3m1", "property": "plasma frequency and Fermi velocity", "method": {"name": "r²SCAN", "program": "The DFT code and BoltzTraP2 26.3.1", "known_error": "In our tests on 28 metals, its plasma frequencies missed the measured ones by 13% in the median and were mostly too high, most of all in the magnets Fe and FeSn, at 1.7 and 2.6 times the measured."}, "notes": ["BoltzTraP2 interpolated the bands from 1006 irreducible k-points. The sums over the Fermi surface are at 300 K, without spin–orbit coupling. The plasma frequency is Drude's, unscreened. All electrons are taken to have one mean free path λ, which isn't calculated. Correlations that make electrons heavier are left out.", "These are the figures of the magnetic order that is given, and can change much with that order.", "The remaining notes are on the crystal's structure and ground state.", "r²SCAN puts the magnetic metals Cr, Fe and Co too low in energy beside many of their compounds, so one that has been made can seem unstable, most of all where that element is among its competing phases.", "r²SCAN can give a metal moments that are too large, or that the real one lacks, and can choose the wrong order."], "caution": "The crystal's structure or ground state is in some doubt; see the notes after the results.", "structure": {"cell": {"a": 2.867, "c": 13.026}, "sites": [["V", "2d", "1/3", "2/3", 0.0871], ["Cr", "2d", "1/3", "2/3", 0.4162], ["Al", "2d", "1/3", "2/3", 0.7464], ["C", "1a", 0, 0, 0], ["C", "1b", 0, 0, 0.5]], "relaxed_in": "r²SCAN", "starting_structure": "a calculated one from the Materials Project"}, "values": {"plasma_frequency_eV": 2.6, "rms_fermi_velocity_1e5_m_per_s": 2.09, "resistivity_times_mean_free_path_1e-16_ohm_m2": 16.8, "lowest_plasma_frequency_eV": 1.18, "highest_plasma_frequency_eV": 3.08, "resistivity_times_mean_free_path_along_best_axis_1e-16_ohm_m2": 12.2, "resistivity_times_mean_free_path_along_worst_axis_1e-16_ohm_m2": 65.5}, "ground_state": {"method": "r²SCAN", "program": "dft", "energy_above_hull_meV_per_atom": 75, "magnetic_order": "antiferromagnetic"}, "notes_on_the_results": {"notes": ["The plasma frequency is 3.08 eV in the ab plane and 1.18 along c, with a root mean square of 2.60. On their own k-mesh, these sums have 0.69 states per eV and atom at the Fermi level.", "The resistivity times λ is 12.2 × 10⁻¹⁶ Ω m² in the ab plane and 65.5 along c, with a harmonic mean of 16.8.", "The remaining notes are on the crystal's structure and ground state.", "In its magnetic order, a distortion strains the crystal by up to 0.4% and shifts atoms by up to 0.03 Å, which is averaged out in the structure that is given."]}, "run_times": {"this_property": ["r²SCAN single point with band energies, 6 runs (16 atoms, 480 k-points, spin-polarised): from 30 s (bands at 137 k-points) to 51 s (bands at 503 k-points) on 16 vCPUs (AMD EPYC), summing to 4.1 min.", "BoltzTraP2, band interpolation and Boltzmann transport, 3 runs (16 atoms, 16 bands): from 8 s (137 irreducible k-points) to 14 s (1,006 irreducible k-points) on 4 vCPUs (AMD EPYC), summing to 31 s.", "Together these used 67 vCPU-minutes."]}}